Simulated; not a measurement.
{"formula": "TiCo2Pd", "space_group": "P4/mmm", "property": "magnetic moments under pressure", "method": {"name": "r²SCAN, from cells of slightly less and more volume with the shape and atoms relaxed, at 0 K", "program": "dft", "known_error": "In our tests of r²SCAN on three strongly magnetic metals, the net moment's fall with pressure was within 12% of the measured one in two of them, but three times too small in YFe₂, and in 29 crystals whose d ln m/d ln V was 1 or more, another meta-GGA found no magnetic order in half, and typically differed by a factor of two in the rest."}, "notes": ["The remaining notes are on the crystal's structure and ground state.", "r²SCAN puts the magnetic metals Cr, Fe and Co too low in energy beside many of their compounds, so one that has been made can seem unstable, most of all where that element is among its competing phases.", "r²SCAN can give a metal moments that are too large, or that the real one lacks, and can choose the wrong order."], "values": {"log_moment_slope_with_log_volume": 1.43, "hydrostatic_bulk_modulus_GPa": 175}, "structure": {"cell": {"a": 3.677, "c": 3.802}, "sites": [["Ti", "1a", 0, 0, 0], ["Co", "2e", 0, 0.5, 0.5], ["Pd", "1c", 0.5, 0.5, 0]], "relaxed_in": "r²SCAN", "starting_structure": "a calculated one from the Alexandria database"}, "ground_state": {"method": "r²SCAN", "program": "dft", "energy_above_hull_meV_per_atom": 60, "magnetic_order": "ferrimagnetic"}, "notes_on_the_results": {"notes": ["With 2% less and more volume (steps of 0.02 in ln V), and the shape and atoms relaxed, in the same magnetic order, the pressure changes by +3.68 and −3.32 GPa, which is a bulk modulus of 175 GPa. Each 1% of volume changes a by 0.26% and c by 0.48%.", "The integral of the spin density's size, which is 1.08 μB per atom, changes by −2.86% when squeezed and by +2.85% when stretched, so d ln m/d ln V is 1.43. The net moment changes by −0.010 and +0.013 μB per formula unit."]}, "run_times": {"this_property": ["r²SCAN relaxation in a fixed cell, 5 runs (4 atoms, 3,888 k-points, spin-polarised, 1 step): 10 to 20 s each on 16 vCPUs (Intel Xeon), summing to 77 s."]}}